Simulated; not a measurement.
{"formula": "Pd8Ga2Te", "space_group": "C2/m", "property": "electric field gradients and quadrupole couplings", "method": {"name": "r²SCAN", "program": "our DFT code", "known_error": "In our tests on 74 crystals, 83 quadrupole couplings of various elements lay typically 10% from the measured ones, and within 25% four times in five, though small ones can be far off."}, "notes": ["The gradients are for atoms at rest. Vzz is the tensor's principal value of largest size. A coupling is the size of eQVzz/h, for the isotope's tabulated quadrupole moment Q (Stone, IAEA, INDC(NDS)-0833, 2021). A site's number counts its element's sites in the structure's order.", "Spin–orbit coupling is left out, which can move the gradients at and beside Te. In our tests it moved some heavy elements' by next to nothing, and Bi's in Bi₂Se₃ by over half."], "caution": "Some of these results are doubtful; see the notes after them.", "values": {"sites": {"Pd1": {"Vzz_1e21_V_per_m2": 2.77, "asymmetry": 0.93, "isotope": "105Pd", "quadrupole_coupling_size_MHz": 44.2, "highest_NQR_line_MHz": 11.8}, "Pd2": {"Vzz_1e21_V_per_m2": -1.46, "asymmetry": 0.3, "isotope": "105Pd", "quadrupole_coupling_size_MHz": 23.3, "highest_NQR_line_MHz": 6.89}, "Pd3": {"Vzz_1e21_V_per_m2": -2.95, "asymmetry": 0.15, "isotope": "105Pd", "quadrupole_coupling_size_MHz": 47.0, "highest_NQR_line_MHz": 14.0}, "Pd4": {"Vzz_1e21_V_per_m2": 5.25, "asymmetry": 0.63, "isotope": "105Pd", "quadrupole_coupling_size_MHz": 83.8, "highest_NQR_line_MHz": 23.5}, "Ga": {"Vzz_1e21_V_per_m2": 1.96, "asymmetry": 0.03, "Vzz_axis": "at 50° to its shortest bond (to Pd)", "isotope": "69Ga", "quadrupole_coupling_size_MHz": 8.12, "highest_NQR_line_MHz": 4.06}, "Te": {"Vzz_1e21_V_per_m2": 6.17, "asymmetry": 0.88}}}, "structure": {"cell": {"a": 14.762, "b": 4.05, "c": 6.15, "beta": 109.06}, "sites": [["Pd", "4i", 0.0961, 0, 0.4674], ["Pd", "4i", 0.1718, 0, 0.9466], ["Pd", "4i", 0.306, 0, 0.7108], ["Pd", "4i", 0.4687, 0, 0.252], ["Ga", "4i", 0.3087, 0, 0.3122], ["Te", "2a", 0, 0, 0]], "relaxed_in": "r²SCAN", "starting_structure": "a calculated one from the Alexandria database"}, "ground_state": {"method": "r²SCAN", "program": "our DFT code", "energy_above_hull_meV_per_atom": 16, "magnetic_order": "none"}, "notes_on_the_results": {"notes": ["By Löwdin's projections, Ga's p orbital along the axis of Vzz holds 0.70 electrons, and the two across it 0.74 each on average. These counts move charge from anions to cations, so they compare only between sites with like neighbours, and to about 0.03 electron. In our tests an imbalance of under 0.2 electron followed the gradient poorly.", "The gradient at Pd1, Pd2, Pd3 and Pd4 is what is left of large parts that cancel. In our repeats of gradients over 0.3 × 10²¹ V/m² that passed our other checks, our DFT code's and VASP's sizes differed by over a quarter at 3 of 36 sites of Pd and 12 of 55 of Pt.", "At Pd1, Pd2, Pd3, Pd4 and Te, a coarser mesh of k-points may change the gradient by up to a quarter, or by 0.04 × 10²¹ V/m² where it is small.", "Where the asymmetry is near 1, Vzz's sign and axis say little."]}, "run_times": {"this_property": ["Our DFT code, r²SCAN single point with electric field gradients, 2 runs (11 atoms): 17 s (1,280 k-points) and 17 s (512 k-points) on 16 vCPUs (AMD EPYC).", "Our DFT code, r²SCAN single point (11 atoms, 512 k-points): 22 s on 16 vCPUs (AMD EPYC).", "Together these used 15 vCPU-minutes."]}}